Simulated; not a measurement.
{"formula": "GaAl2P3", "space_group": "Cc", "property": "point defect", "of": {"defect": "Ga on Al's site", "site": ["Al", "4a", 0.4996, 0.0834, 0.5]}, "method": {"name": "r²SCAN supercell at one k-point, searched from several starting structures in PBEsol, corrected for its size, and set against HSE06's band edges", "program": "VASP 6.6.1, with our DFT code for the band edges and the permittivity, and pydefect 0.10.1 for the correction", "known_error": "This sort of defect wasn't checked systematically, but donors' levels deeper than 0.1 eV were 0.4 eV from measured ones on average, and anion vacancies' 0.6 eV; formation energies were 0.5 eV off for Schottky and Frenkel pairs, nearly all in halides, and a like calculation of neutral oxygen vacancies was 0.8 eV off."}, "notes": ["An electron that might trap itself beside it wasn't sought. Only the nearest neighbours are listed, so longer bonds may be left out.", "The remaining notes are on the crystal's structure and ground state.", "The gap in r²SCAN is typically 20 to 30% too narrow, by our tests."], "caution": "Some of these results are doubtful; see the notes after them.", "structure": {"cell": {"a": 6.702, "b": 11.606, "c": 6.701, "beta": 109.48}, "sites": [["Ga", "4a", 0, 0.083, 0], ["Al", "4a", 0.0002, 0.2499, 0.5001], ["Al", "4a", 0.4996, 0.0834, 0.5], ["P", "4a", 0.3749, 0.4168, 0.1252], ["P", "4a", 0.3752, 0.2503, 0.6251], ["P", "4a", 0.3749, 0.0834, 0.125]], "relaxed_in": "r²SCAN", "starting_structure": "a calculated one from the Alexandria database"}, "values": {"host_band_gap_eV": 2.29, "stable_charges": [0], "transition_levels": [], "formation_energy_with_fermi_level_at_valence_band_top_eV": {"0": 0.0}, "formation_energy_with_fermi_level_in_mid_gap_eV": 0.0, "growth_for_these_energies": {"favours_the_defect": "most", "chemical_potentials_from_elements_at_0_K_eV": {"Ga": 0.0, "Al": -0.44}, "in_equilibrium_with": ["solid AlP from the Materials Project", "solid GaP from the Materials Project"]}}, "ground_state": {"method": "r²SCAN", "program": "our DFT code", "energy_above_hull_meV_per_atom": 3, "magnetic_order": "none"}, "notes_on_the_results": {"notes": ["Charges from +2 to −2 were calculated, in a supercell of 48 atoms whose images lie 10.2 Å apart. There, at one mean-value k-point, away from Γ, VASP relaxed 17 defect structures with PBEsol, and then, with r²SCAN, the best at each charge that the defect held. A relaxation stops, often at its first step in the second functional, once it is predicted to gain under 4 meV more in the first or 8 meV in the second, and that gain is counted. One that runs out of steps may have up to 50 meV left. The size correction (after Kumagai and Oba) uses a static permittivity of 10.1. Of two sites it is on the one that is lowest at a charge of 0, by 0.00 eV in PBEsol. Its other charges were started only there, and on another site its levels may differ.", "Aligned by the mean electrostatic potential, HSE06's valence-band top lies 0.30 eV below r²SCAN's, and its conduction-band bottom 0.07 eV above r²SCAN's, whose gap is 1.93 eV with the supercell's settings. Unless it is said below, a deep level stays put while those edges move, so its depth changes by that edge's shift.", "The defect is neutral at every Fermi level, with no level in the gap.", "At a charge of 0, it has 4 P at 2.38 Å, where Al had 4 P at 2.37 Å.", "These energies put the crystal 3 meV per atom above its competing phases of other formulas, which is within the functional's error, so it is taken as level with them, which narrows the chemical potentials' range or fixes them.", "With the Fermi level at the valence-band top, the formation energy is 1.66 eV at a charge of +2. By these runs that charge is never stable, and in a larger cell the defect may not keep it."]}, "run_times": {"this_property": ["Our DFT code, r²SCAN single point (12 atoms, 36 k-points): 8 s on 4 vCPUs (AMD EPYC).", "Our DFT code, HSE06 single point with band energies (12 atoms, 36 k-points, bands at 2 k-points): 63 s on 16 vCPUs (AMD EPYC).", "Our DFT code, r²SCAN single point with band energies (12 atoms, 84 k-points, bands at 4 k-points): 11 s on 4 vCPUs (AMD EPYC).", "Our DFT code, r²SCAN DFPT Γ-point phonons, permittivity and Born charges with their ground state (12 atoms, 4×4×4 k-mesh, 6×6×6 k-mesh for the density and further k-points of its own for the field's response): 83 s on 16 vCPUs (AMD EPYC).", "pydefect, finite-size charge corrections, 14 runs: 2 to 3 s each on 4 vCPUs, summing to 32 s.", "Its runs, timed or not, include those on the perfect crystal, and any on an element, but not those behind its hull of competing phases."]}}